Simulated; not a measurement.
{"formula": "Ba2AlTaO6", "space_group": "R-3m", "property": "spin–orbit splittings at the band edges", "method": {"name": "r²SCAN with spin–orbit coupling", "program": "dft", "known_error": "In our tests on 11 semiconductors with no atom heavier than tellurium, r²SCAN's split-off energies were typically 5% under the measured ones (in Carrier and Wei, arXiv:cond-mat/0403409), while its gaps are usually too narrow, and its spin splittings have had only one test against measurement (Sakano et al., arXiv:1205.3005)."}, "notes": ["The bands, and so the gap, were made self-consistent with spin–orbit coupling, with no atom moved.", "The crystal has an inversion, which with time reversal keeps every level twofold, so no band's spins are split.", "The remaining notes are on the crystal's structure and ground state.", "In a wide-gap oxide of Ti, V, Nb, Ta, Mo or W, the gap in r²SCAN is typically 0 to 15% below the measured edge of absorption, by our tests."], "caution": "The crystal's structure or ground state is in some doubt; see the notes after the results.", "values": {"r²SCAN_gap_without_the_coupling_eV": 3.83, "r²SCAN_gap_with_the_coupling_eV": 3.79, "valence_top_at": "Γ", "conduction_bottom_at": "Γ", "valence_spin_splitting_meV": 0, "valence_spin_splitting_coefficient_α_eV_Å": 0, "conduction_spin_splitting_meV": 0, "conduction_spin_splitting_coefficient_α_eV_Å": 0}, "structure": {"cell": {"a": 5.757, "c": 28.121}, "sites": [["Ba", "6c", 0, 0, 0.1324], ["Ba", "6c", 0, 0, 0.2824], ["Al", "3a", 0, 0, 0], ["Al", "3b", 0, 0, 0.5], ["Ta", "6c", 0, 0, 0.4065], ["O", "18h", 0.1484, 0.8516, 0.4567], ["O", "18h", 0.1632, 0.8368, 0.0388]], "relaxed_in": "r²SCAN", "starting_structure": "a calculated one from the Alexandria database"}, "ground_state": {"method": "r²SCAN", "program": "dft", "energy_above_hull_meV_per_atom": 28, "magnetic_order": "none"}, "notes_on_the_results": {"notes": ["Without the coupling, neither edge is a threefold level that lies clear of the other bands, so no split-off energy is given.", "The remaining notes are on the crystal's structure and ground state.", "Another structure of this formula, one from Alexandria in space group Fm-3m, lies 28 meV per atom below the crystal."]}, "run_times": {"this_property": ["r²SCAN+SOC single point with band energies (20 atoms, 32 k-points, with a search for the band edges over many further k-points): 11 s on 16 vCPUs (AMD EPYC)."]}}